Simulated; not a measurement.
{"formula": "MgHgSe2", "space_group": "R3m", "property": "Raman spectrum", "method": {"name": "harmonic modes at Γ, from force constants by displacements in r²SCAN+rVV10, and Born charges and Raman tensors by perturbation theory in r²SCAN, with Placzek's formula for a powder's areas at 532 nm and 300 K, off resonance", "program": "The DFT code, with our own scripts for the modes, their symmetries and their areas", "known_error": "In our tests on 40 insulators, half of 110 measured Raman lines were met within 1.4%, and nine in ten within 7%."}, "notes": ["Strongest means of largest area. Widths aren't calculated, and a narrow line may stand taller.", "Only a few kinds of bond are examined in naming a mode's motion, so it may also stretch others.", "The values leave out spin–orbit coupling.", "The remaining notes are on the crystal's structure and ground state.", "Without spin–orbit coupling, a narrow gap in r²SCAN+rVV10 of a compound of Sb, Te, Hg or Tl can be too wide as well as too narrow."], "caution": "Some of these results are doubtful; see the notes after them.", "structure": {"cell": {"a": 4.284, "c": 20.745}, "sites": [["Mg", "3a", 0, 0, 0], ["Hg", "3a", 0, 0, 0.4967], ["Se", "3a", 0, 0, 0.3684], ["Se", "3a", 0, 0, 0.876]], "relaxed_in": "r²SCAN+rVV10", "starting_structure": "a calculated one from the Alexandria database"}, "values": {"lines_allowed_by_symmetry": 6, "strongest_line_cm-1": null, "strongest_line_percent_of_area": null, "strongest_line_efficiency_1e-9_per_cm_per_sr": null, "total_efficiency_1e-9_per_cm_per_sr": null, "lines": [{"frequency_cm-1": 31, "symmetry": "E", "area_percent_of_strongest": null, "kinetic_energy_and_motion": "Se 56%, Hg 27%, Mg 17%"}, {"frequency_cm-1": 116, "symmetry": "A1", "area_percent_of_strongest": null, "kinetic_energy_and_motion": "Se 50%, Hg 44%; stretches Hg–Se"}, {"frequency_cm-1": 141, "symmetry": "E", "area_percent_of_strongest": null, "kinetic_energy_and_motion": "Se 79%, Hg 21%; stretches Hg–Se"}, {"frequency_cm-1": 170, "symmetry": "A1", "area_percent_of_strongest": null, "kinetic_energy_and_motion": "Se 94%; stretches Hg–Se"}, {"frequency_cm-1": 276, "symmetry": "A1", "area_percent_of_strongest": null, "kinetic_energy_and_motion": "Mg 85%; stretches Mg–Se"}, {"frequency_cm-1": 276, "symmetry": "E", "area_percent_of_strongest": null, "kinetic_energy_and_motion": "Mg 76%, Se 24%; stretches Mg–Se"}], "optical_modes_by_where_symmetry_allows_them": {"Raman and infrared": "3A1 + 3E"}, "mean_electronic_permittivity": 7.18}, "ground_state": {"method": "r²SCAN+rVV10", "program": "dft", "energy_above_hull_meV_per_atom": 36, "magnetic_order": "none"}, "notes_on_the_results": {"notes": ["In r²SCAN+rVV10 the least direct gap is only 0.64 eV, under our limit of 0.7 eV, below which a response of third order depends strongly on the gap, and may not be converged. So the lines' areas are unsettled, and nothing that rests on them counts as a value.", "Its lines under 50 cm⁻¹ aren't counted among the strongest, in the shares or in the efficiencies. They lie close to the laser's own line, and their areas go nearly as the inverse square of an unsure frequency. As calculated, and in percent of the strongest line above 50 cm⁻¹, the area is 720 at 31 cm⁻¹.", "By the unsettled areas, the line of largest area above 50 cm⁻¹, at 116 cm⁻¹ and of symmetry A1, has an efficiency of 1219 × 10⁻⁹ per cm and steradian, and 58% of the area of all the transverse lines above 50 cm⁻¹. Together, they have 2086 × 10⁻⁹ per cm and steradian.", "In the vibration at 116 cm⁻¹, with the largest move of an atom taken as 0.1 Å, the first-order changes of length include +0.01 to +0.03 Å for Mg–Se (2.57 to 2.58 Å long) and −0.06 to +0.11 Å for Hg–Se (2.65 to 2.66 Å long).", "For the three strongest lines above 50 cm⁻¹ by the unsettled areas, the sites with at least 15% of the kinetic energy are: Hg (44%) and Se2 (43%) in the A1 line at 116 cm⁻¹; Se1 (72%) and Se2 (22%) in the A1 line at 170 cm⁻¹; Mg (85%) in the A1 line at 276 cm⁻¹. An element's sites are numbered in the structure's order.", "With a least direct gap of only 0.64 eV in r²SCAN+rVV10, the Raman strengths are rough, and in our test a gap of 1.2 eV gave ZnO the wrong strongest line. They grow fast as a gap narrows, so any error in the gap shows in them, and a laser of 2.33 eV that is near the real gap, or above it, gives other strengths, by resonance.", "Polar modes are given at their transverse frequencies, with only the Raman area that is scattered within about 15 cm⁻¹ of those. Their longitudinal and oblique waves scatter at other frequencies, up to 310 cm⁻¹, and are left out of the lines, the total and the shares.", "A separate calculation of its harmonic spectrum, by frozen waves, found no imaginary mode at its own wavevectors."]}, "run_times": {"this_property": ["r²SCAN+rVV10 finite-difference Γ-point phonons with their ground state (4 atoms, 392 k-points): 31 s on 16 vCPUs (AMD EPYC).", "r²SCAN DFPT permittivity and Born charges with their ground state (4 atoms, 392 k-points, further k-points of its own for the field's response): 15 s on 16 vCPUs (AMD EPYC).", "r²SCAN DFPT Raman tensors and χ⁽²⁾ with their ground state (4 atoms, 6×6×6 k-mesh, 10×10×10 k-mesh for the density and further k-points of its own for the field's response): 2.6 min on 16 vCPUs (AMD EPYC).", "Together these used 54 vCPU-minutes."]}}